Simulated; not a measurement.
{"formula": "La2Ti2O7", "space_group": "Cmc2_1", "property": "Seebeck coefficient against doping and temperature", "of": {"carriers": "electrons"}, "method": {"name": "Boltzmann equation at a constant relaxation time, on r²SCAN's bands with spin–orbit coupling", "program": "The DFT code and BoltzTraP2 26.3.1", "known_error": "In our only tests with gaps over 1 eV in r²SCAN, on three oxides and TiCoSb, whose gaps reach 2.2 eV, it fell short of all 14 measured coefficients, typically by a third. Our checks add no k-points between the lines that a note describes, so a value can occasionally be off by several times what they show, above all where many bands cross near an edge, as in a supercell."}, "notes": ["Each mass is that of one parabolic band with as many electrons and the same conductivity or Seebeck coefficient.", "While one sign of carrier conducts, the coefficient depends on how the relaxation time changes with energy, and not on its length. The second set of values has scattering in proportion to the density of states, which in doped crystals missed measurements by more, nearly always falling short, and sometimes had the wrong sign.", "Doping only moves the Fermi level in the static crystal's bands, which is crude at 10²¹ per cm³. Phonon drag and polarons are left out, and whether the crystal can be so doped or so heated isn't calculated.", "The remaining notes are on the crystal's structure and ground state.", "A real form can lie above another if it is made at high pressure or temperature. DFT can also misrank two forms, as r²SCAN puts rutile above anatase, and hcp Co above bcc.", "In a wide-gap oxide of Ti, V, Nb, Ta, Mo or W, the gap in r²SCAN is typically 0 to 15% below the measured edge of absorption, by our tests."], "caution": "Some of these results are doubtful; see the notes after them.", "structure": {"cell": {"a": 3.908, "b": 25.593, "c": 5.582}, "sites": [["La", "4a", 0, 0.0525, 0], ["La", "4a", 0, 0.2022, 0.417], ["Ti", "4a", 0, 0.337, 0.4581], ["Ti", "4a", 0, 0.4392, 0.9973], ["O", "4a", 0, 0.0497, 0.5272], ["O", "4a", 0, 0.1535, 1], ["O", "4a", 0, 0.2805, 0.6734], ["O", "4a", 0, 0.2976, 0.1935], ["O", "4a", 0, 0.383, 0.8091], ["O", "4a", 0, 0.4077, 0.3168], ["O", "4a", 0, 0.4889, 0.7371]], "relaxed_in": "r²SCAN", "starting_structure": "a calculated one from the Materials Project"}, "values": {"net_doping_per_cm3": [1e+18, 1e+19, 1e+20, 1e+21], "seebeck_coefficient_microvolt_per_K": {"300 K": [-588, -391, -203, -85], "600 K": [-696, -498, -304, -135], "900 K": [-749, -551, -354, -167]}, "seebeck_coefficient_with_scattering_by_density_of_states_microvolt_per_K": {"300 K": [-536, -339, -154, -23], "600 K": [-633, -435, -242, -101], "900 K": [-703, -505, -311, -148]}, "seebeck_coefficient_by_axis_microvolt_per_K": {"a": {"300 K": [-600, -402, -214, -95], "600 K": [-710, -512, -318, -146], "900 K": [-760, -562, -365, -175]}, "b": {"300 K": [-511, -312, -119, -29], "600 K": [-600, -402, -208, -41], "900 K": [-658, -460, -264, -90]}, "c": {"300 K": [-573, -375, -182, -25], "600 K": [-641, -443, -245, -54], "900 K": [-677, -479, -280, -82]}}, "conductivity_over_relaxation_time_1e18_per_ohm_m_s": {"300 K": [0.014, 0.14, 1.4, 11], "600 K": [0.012, 0.12, 1.1, 9.9], "900 K": [0.01, 0.1, 1.0, 9.2]}, "conductivity_over_relaxation_time_by_axis_1e18_per_ohm_m_s": {"a": {"300 K": [0.031, 0.31, 3.1, 27], "600 K": [0.029, 0.29, 2.8, 26], "900 K": [0.027, 0.27, 2.6, 25]}, "b": {"300 K": [0.0028, 0.027, 0.2, 0.56], "600 K": [0.0011, 0.011, 0.097, 0.41], "900 K": [0.00063, 0.0062, 0.058, 0.32]}, "c": {"300 K": [0.0086, 0.085, 0.8, 3.9], "600 K": [0.0054, 0.053, 0.5, 2.8], "900 K": [0.0035, 0.034, 0.33, 2.1]}}, "fermi_level_above_the_conduction_band_bottom_eV": {"300 K": [-0.11, -0.05, 0.02, 0.14], "600 K": [-0.29, -0.17, -0.05, 0.11], "900 K": [-0.49, -0.31, -0.13, 0.08]}, "conductivity_mass_in_electron_masses": {"300 K": [2.0, 2.0, 2.1, 2.6], "600 K": [2.4, 2.4, 2.5, 2.9], "900 K": [2.8, 2.8, 2.8, 3.0]}, "seebeck_mass_in_electron_masses": {"300 K": [2.1, 2.1, 2.1, 3.0], "600 K": [2.4, 2.4, 2.4, 2.6], "900 K": [2.4, 2.4, 2.4, 2.4]}, "highest_power_factor_over_relaxation_time_1e10_W_per_m_K2_s": {"300 K": 7.7, "600 K": 18, "900 K": 26}, "doping_at_that_power_factor_per_cm3": {"300 K": 1e+21, "600 K": 8e+20, "900 K": 1e+21}, "seebeck_coefficient_at_that_power_factor_microvolt_per_K": {"300 K": -85, "600 K": -148, "900 K": -170}, "with_a_coefficient_of_at_least_100_microvolt_per_K": {"highest_power_factor_over_relaxation_time_1e10_W_per_m_K2_s": {"300 K": 7.1}, "doping_at_that_power_factor_per_cm3": {"300 K": 6e+20}, "seebeck_coefficient_at_that_power_factor_microvolt_per_K": {"300 K": -101}}, "gap_of_these_bands_eV": 3.28}, "ground_state": {"method": "r²SCAN", "program": "dft", "energy_above_hull_meV_per_atom": 7, "magnetic_order": "none"}, "notes_on_the_results": {"notes": ["The bands have a gap of 3.28 eV, against a gap of 3.29 eV without spin–orbit coupling. r²SCAN puts empty f bands too low and filled ones too high, so these results would be unreliable if the narrow f bands of La lay near a band edge, which this calculation doesn't tell.", "The sums count the calculated bands' states within 1.2 eV of the band edges, with BoltzTraP2's limit on the Fermi function's argument (fd._FD_XMAX) set to 60. For the second set, our script finds the mean squared velocity at each energy in bins of 0.005 meV, on up to eight randomly shifted k-meshes.", "BoltzTraP2 interpolated the bands from 486 k-points that symmetry leaves distinct, and misses further points near the edges by about 1 meV. The crystal's lattice planes lie up to 12.8 Å apart, so each k-point near a band edge was put on a line of 16 across the zone, at right angles to those planes. As a check, the sums were repeated with lines of half as many, and with a Fourier series that is smoother from one line to the next, each time with other random shifts. That changes the given tables of Seebeck coefficients and conductivities by 2% or less, with a coefficient's size taken as at least 86 μV/K and at most 500.", "The values without an axis are for grains of all orientations side by side. It can conduct under 5% as well along b as it does at best, so the coefficient there is of little use.", "The highest power factor is sought among the dopings of 10¹⁷ to 10²¹ per cm³ that give the coefficient the carriers' own sign, and leave the Fermi level within 0.5 eV of the gap. At 300 K it is still rising at one of those limits. At 300 K its coefficient is under 100 μV/K in size, so the carriers' own conduction of heat would leave a poor thermoelectric.", "The remaining notes are on the crystal's structure and ground state.", "The crystal lies 7 meV per atom above another structure of this formula, a measured one (COD 1001022) in space group P2_1."]}, "run_times": {"this_property": ["r²SCAN+SOC single point with band energies, 4 runs (22 atoms, 40 k-points): from 55 s (bands at 43 k-points) to 7.1 min (bands at 191 k-points) on 16 vCPUs, summing to 13 min.", "BoltzTraP2, band interpolation and Boltzmann transport, 3 runs (22 atoms, 46 bands): from 64 s (272 irreducible k-points) to 2.1 min (486 irreducible k-points) on 4 vCPUs (AMD EPYC), summing to 5.1 min.", "Together these used 3.8 vCPU-hours."]}}